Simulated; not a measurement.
{"formula": "UAs", "space_group": "R-3m", "property": "Bader charges", "method": {"name": "r²SCAN, with Bader's analysis of the density", "program": "our DFT code", "known_error": "In our tests on over 100 crystals, our DFT code's and VASP's mean charges of an element differed by 0.01 e in the median, and by about 0.3 e at most, in perchlorates, where our DFT code's match a calculation with all the electrons."}, "notes": ["A Bader charge is not an oxidation state: in a salt it's usually smaller, and in an alloy it also counts how the atoms share the space.", "Our own script averages the atoms' charges, and gives any maximum of the density on a bond between two like atoms of a non-metal or metalloid to those atoms.", "Electrons between the atoms, as in an electride, count as an atom's unless the density has a maximum there.", "The values leave out spin–orbit coupling.", "The remaining notes are on the crystal's structure and ground state.", "A partly filled 5f shell has several states in r²SCAN, and a calculation can end in one that is up to 0.1 eV per atom above the lowest, with another gap and another ranking of the magnetic orders. In our tests, r²SCAN's volumes for metals with moments on uranium ran from 4% too small to 7% too large. An order of the 5f electrons can distort a crystal far more here than it really does: in our tests it strained a cubic one by 3.5%.", "DFT can miss strong correlation in the 5f bands of uranium, so the real states at the Fermi level may be quite different.", "r²SCAN can give a metal moments that are too large, or that the real one lacks, and can choose the wrong order."], "caution": "The crystal's structure or ground state is in some doubt; see the notes after the results.", "structure": {"cell": {"a": 4.079, "c": 10.694}, "sites": [["U", "3a", 0, 0, 0], ["As", "3b", 0, 0, 0.5]], "relaxed_in": "r²SCAN", "starting_structure": "a measured one from the Crystallography Open Database"}, "values": {"mean_charges_e": {"U": 1.6, "As": -1.6}, "mean_basin_volumes_Å3": {"U": 22.6, "As": 28.8}}, "ground_state": {"method": "r²SCAN", "program": "our DFT code", "energy_above_hull_meV_per_atom": 0, "magnetic_order": "ferromagnetic", "kind_of_order_is_decided_in_this_method": false}, "notes_on_the_results": {"notes": ["The remaining notes are on the crystal's structure and ground state.", "Its volume ends 7% larger than in the measured structure from which it began, which is beyond the usual error.", "The crystal's relaxation began in space group Fm-3m with 2 atoms in the primitive cell, and didn't keep that symmetry.", "Learned potentials relaxed some other structures of this formula and put them higher, and DFT didn't calculate them, so one may still be lower.", "The ground state's moments on uranium are the spins alone, without the orbital moments that spin–orbit coupling brings. The real moments on uranium, and their order, may be quite different, and in many such metals they vanish.", "The magnetic order is undecided, since the lowest states are too close to rank with confidence.", "Spin–orbit coupling takes the ground state's density of states at the Fermi level from 0.57 to 0.77 per eV per atom. So large a change may come from a sharp peak, and is then unreliable."]}, "run_times": {"this_property": ["Our DFT code, r²SCAN single point with Bader charges (8 atoms, 1,024 k-points, spin-polarised): 54 s on 16 vCPUs (AMD EPYC)."]}}